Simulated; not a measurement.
{"formula": "AgSbO3", "space_group": "Fd-3m", "property": "relaxed structure and ground state", "method": {"name": "AM05", "program": "VASP 6.6.1", "in_general": "The crystal is relaxed with density functional theory in VASP, a plane-wave PAW code, using AM05, a GGA functional, with spin. DFT starts from a learned potential's guess (PET-MAD or PET-OMat) where that lies near the starting structure, and from the starting structure too where the guess goes far. A few collinear magnetic orders are tried wherever a moment survives, and the relaxation keeps the starting symmetry unless such an order lowers it. All this is at 0 K, for perfectly ordered crystals, without zero-point energy, spin–orbit coupling, a Hubbard U or long-range dispersion forces. VASP gives the energies, forces and stresses, and our own optimiser moves the atoms and the cell, with the stress corrected for the finite cutoff."}, "values": {"volume_Å3_per_atom": 13.71, "density_g_per_cm3": 6.73, "band_gap_eV": 0.25, "least_direct_gap_eV": 0.25, "magnetic_order": "none"}, "structure": {"origin_choice": 2, "cell": {"a": 10.312}, "sites": [["Ag", "16c", 0, 0, 0], ["Sb", "16d", 0.5, 0.5, 0.5], ["O", "48f", 0.4238, 0.125, 0.125]], "relaxed_in": "AM05", "starting_structure": "a measured one from the Crystallography Open Database", "before_relaxation": {"space_group": "Fd-3m", "origin_choice": 2, "cell": {"a": 10.244}, "sites": [["Ag", "16c", 0, 0, 0], ["Sb", "16d", 0.5, 0.5, 0.5], ["O", "48f", 0.426, 0.125, 0.125]]}}, "measured": ["Measured at 298 K: a = 10.244 Å (Laurita et al., Inorganic Chemistry, 2013; COD 4336321). The relaxed volume is 2.0% larger. In the measured cell, the relaxed fractional coordinates put every atom within 0.03 Å of its measured place."], "notes_on_the_results": {"notes": ["Relaxed AgSbO₃: space group Fd-3m, 20 atoms in the primitive cell, 13.71 Å³ per atom, 6.73 g/cm³", "Neighbours: Ag has 6 O at 2.56 Å. Sb has 6 O at 1.99 Å [SbO₆ octahedron, angles 85 to 95°]. O has 2 Sb at 1.99 Å (133° apart) and 2 Ag at 2.56 Å. The shortest Ag–Ag distance is 3.65 Å, Ag–Sb 3.65 Å and Sb–Sb 3.65 Å.", "Elemental O couldn't be calculated in AM05, so there is no formation energy.", "Magnetism: no moments. No lower state came from starting with parallel or opposed spins.", "Band gap (AM05): 0.25 eV, direct, at Γ."]}, "run_times": {"this_calculation": ["VASP, AM05 single point, 4 runs (20 atoms): from 22 s (3×3×3 k-mesh, light settings) to 64 s (4×4×4 k-mesh) on 32 vCPUs, summing to 3.3 min.", "The learned potential PET-OMat, finite-difference Hessian to precondition DFT's relaxation (20 atoms): 8 s on 4 vCPUs (AMD EPYC).", "VASP, AM05 relaxation (20 atoms, 4×4×4 k-mesh, 4 steps): 3.0 min on 32 vCPUs (AMD EPYC).", "VASP, AM05 single point with band energies (20 atoms, 4×4×4 k-mesh, bands at 44 k-points): 4.0 min on 32 vCPUs (AMD EPYC).", "Together these used 5.5 vCPU-hours."]}}